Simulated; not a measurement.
{"formula": "Pb5As3O9Cl", "space_group": "P6_3/m", "property": "electric field gradients and quadrupole couplings", "method": {"name": "r²SCAN", "program": "dft", "known_error": "In our tests on 74 crystals, 83 quadrupole couplings of various elements lay typically 10% from the measured ones, and within 25% four times in five, though small ones can be far off."}, "notes": ["The gradients are for atoms at rest. Vzz is the tensor's principal value of largest size. A coupling is the size of eQVzz/h, for the isotope's tabulated quadrupole moment Q (Stone, IAEA, INDC(NDS)-0833, 2021). A site's number counts its element's sites in the structure's order.", "Spin–orbit coupling is left out, which can move the gradients at and beside Pb. In our tests it moved some heavy elements' by next to nothing, and Bi's in Bi₂Se₃ by over half.", "We haven't compared a gradient at Pb1 and Pb2 with measurement, so the known error doesn't cover it.", "The remaining notes are on the crystal's structure and ground state.", "The gap in r²SCAN is typically 20 to 30% too narrow, by our tests.", "With spin–orbit coupling a gap in r²SCAN is usually too narrow, so it needn't be nearer the real one than the gap without."], "caution": "The crystal's structure or ground state is in some doubt; see the notes after the results.", "values": {"sites": {"Pb1": {"Vzz_1e21_V_per_m2": -29.3, "asymmetry": 0.0}, "Pb2": {"Vzz_1e21_V_per_m2": -15.2, "asymmetry": 0.4}, "As": {"Vzz_1e21_V_per_m2": -26.8, "asymmetry": 0.36, "isotope": "75As", "quadrupole_coupling_size_MHz": 202, "highest_NQR_line_MHz": 103}, "O1": {"Vzz_1e21_V_per_m2": 6.67, "asymmetry": 0.15, "isotope": "17O", "quadrupole_coupling_size_MHz": 4.13, "highest_NQR_line_MHz": 1.23}, "O2": {"Vzz_1e21_V_per_m2": 8.45, "asymmetry": 0.27, "isotope": "17O", "quadrupole_coupling_size_MHz": 5.23, "highest_NQR_line_MHz": 1.55}, "Cl": {"Vzz_1e21_V_per_m2": -0.84, "asymmetry": 0.0, "Vzz_axis": "along c", "isotope": "35Cl", "quadrupole_coupling_size_MHz": 1.67, "highest_NQR_line_MHz": 0.834}}}, "structure": {"cell": {"a": 10.394, "c": 7.064}, "sites": [["Pb", "4f", "1/3", "2/3", 0.0105], ["Pb", "6h", 0.0387, 0.2666, 0.25], ["As", "6h", 0.0156, 0.6007, 0.25], ["O", "6h", 0.1493, 0.5365, 0.25], ["O", "12i", 0.0954, 0.7243, 0.0603], ["Cl", "2b", 0, 0, 0]], "relaxed_in": "r²SCAN", "starting_structure": "a measured one from the Crystallography Open Database"}, "ground_state": {"method": "r²SCAN", "program": "dft", "energy_above_hull_meV_per_atom": 0, "magnetic_order": "none"}, "notes_on_the_results": {"notes": ["By Löwdin's projections, Cl's p orbital along the axis of Vzz holds 1.84 electrons, and the two across it 1.83 each on average. These counts move charge from anions to cations, so they compare only between sites with like neighbours, and to about 0.03 electron. In our tests an imbalance of under 0.2 electron followed the gradient poorly.", "The remaining notes are on the crystal's structure and ground state.", "The ground state's band edges weren't searched for again with spin–orbit coupling, so its gap with that may be too wide."]}, "run_times": {"this_property": ["r²SCAN single point with electric field gradients (36 atoms, 96 k-points): 15 s on 16 vCPUs (AMD EPYC).", "r²SCAN single point (36 atoms, 96 k-points): 26 s on 16 vCPUs (AMD EPYC).", "Together these used 11 vCPU-minutes."]}}